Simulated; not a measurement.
{"formula": "ScAuZn", "space_group": "P-6m2", "property": "Bader charges", "method": {"name": "r²SCAN, with Bader's analysis of the density", "program": "our DFT code", "known_error": "In our tests on over 100 crystals, our DFT code's and VASP's mean charges of an element differed by 0.01 e in the median, and by about 0.3 e at most, in perchlorates, where our DFT code's match a calculation with all the electrons."}, "notes": ["A Bader charge is not an oxidation state: in a salt it's usually smaller, and in an alloy it also counts how the atoms share the space.", "Our own script averages the atoms' charges, and gives any maximum of the density on a bond between two like atoms of a non-metal or metalloid to those atoms.", "Electrons between the atoms, as in an electride, count as an atom's unless the density has a maximum there.", "The values leave out spin–orbit coupling."], "structure": {"cell": {"a": 4.432, "c": 3.169}, "sites": [["Sc", "1a", 0, 0, 0], ["Au", "1d", "1/3", "2/3", 0.5], ["Zn", "1f", "2/3", "1/3", 0.5]], "relaxed_in": "r²SCAN", "starting_structure": "a calculated one from the Alexandria database"}, "values": {"mean_charges_e": {"Sc": 1.63, "Au": -1.45, "Zn": -0.17}, "mean_basin_volumes_Å3": {"Sc": 11.4, "Au": 25.8, "Zn": 16.7}}, "ground_state": {"method": "r²SCAN", "program": "our DFT code", "energy_above_hull_meV_per_atom": 37, "magnetic_order": "none"}, "notes_on_the_results": {"notes": ["The remaining notes are on the crystal's structure and ground state.", "The crystal lies 37 meV per atom above another structure of this formula, one from OQMD in space group P-62m."]}, "run_times": {"this_property": ["Our DFT code, r²SCAN single point with Bader charges (3 atoms, 4,725 k-points): 35 s on 4 vCPUs (Intel Xeon)."]}}